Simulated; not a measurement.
{"formula": "LaNiBN", "space_group": "P4/nmm", "property": "Raman spectrum", "method": {"name": "harmonic modes at Γ, from force constants by perturbation theory in r²SCAN", "program": "The DFT code, with our own scripts for the modes and their symmetries", "known_error": "In our tests on 8 metals, half of 23 measured Raman lines were met within 2.1%, but three were 13 to 15% off."}, "notes": ["Only a few kinds of bond are examined in naming a mode's motion, so it may also stretch others.", "The lines' areas aren't calculated.", "The k-points can move a metal's low modes far: in our tests a denser mesh raised one by half in one metal, and made a large imaginary one real in another."], "caution": "Some of these results are doubtful; see the notes after them.", "values": {"lines_allowed_by_symmetry": 8, "strongest_line_cm-1": null, "strongest_line_percent_of_area": null, "strongest_line_efficiency_1e-9_per_cm_per_sr": null, "total_efficiency_1e-9_per_cm_per_sr": null, "lines": [{"frequency_cm-1": 119, "symmetry": "Eg", "kinetic_energy_and_motion": "La 97%"}, {"frequency_cm-1": 150, "symmetry": "A1g", "kinetic_energy_and_motion": "La 100%"}, {"frequency_cm-1": 177, "symmetry": "B1g", "kinetic_energy_and_motion": "Ni 100%"}, {"frequency_cm-1": 217, "symmetry": "Eg", "kinetic_energy_and_motion": "Ni 94%"}, {"frequency_cm-1": 335, "symmetry": "Eg", "kinetic_energy_and_motion": "N 83%; shifts BN groups"}, {"frequency_cm-1": 345, "symmetry": "A1g", "kinetic_energy_and_motion": "N 52%, B 48%; shifts BN groups"}, {"frequency_cm-1": 478, "symmetry": "Eg", "kinetic_energy_and_motion": "B 90%; turns BN groups"}, {"frequency_cm-1": 988, "symmetry": "A1g", "kinetic_energy_and_motion": "B 52%, N 48%; stretches B–N"}], "optical_modes_by_where_symmetry_allows_them": {"Raman": "3A1g + B1g + 4Eg", "infrared": "3A2u + 3Eu"}}, "structure": {"origin_choice": 2, "cell": {"a": 3.736, "c": 7.437}, "sites": [["La", "2c", 0.25, 0.25, 0.3231], ["Ni", "2a", 0.75, 0.25, 0], ["B", "2c", 0.25, 0.25, 0.8589], ["N", "2c", 0.25, 0.25, 0.6645]], "relaxed_in": "r²SCAN", "starting_structure": "a calculated one from the Materials Project"}, "ground_state": {"method": "r²SCAN", "program": "dft", "energy_above_hull_meV_per_atom": 4, "magnetic_order": "none"}, "notes_on_the_results": {"notes": ["In r²SCAN the crystal has no gap, so any laser would be in resonance.", "A separate calculation of its harmonic spectrum, by frozen waves, found no imaginary mode at its own wavevectors."]}, "run_times": {"this_property": ["r²SCAN DFPT Γ-point phonons with their ground state (8 atoms, 968 k-points): 5.3 min on 16 vCPUs (AMD EPYC)."]}}